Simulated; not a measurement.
{"formula": "KTlFe2Cl8", "space_group": "C2/m", "property": "effective masses", "method": {"name": "r²SCAN+U+rVV10 without spin–orbit coupling or phonons, as the bare bands' conductivity masses, averaged over each edge's carriers at 300 K", "program": "The DFT code and BoltzTraP2 26.3.1"}, "notes": ["A carrier's mass is the harmonic mean over directions.", "The distance to the next band is the least at one k-point, among the states within 0.1 eV of the edge.", "The masses are averaged over magnetic domains.", "Spin–orbit coupling on its heavy atoms can change the masses markedly.", "The moments are held in their order, which a real crystal may have lost at 300 K. Another order, even of nearly the same energy, can halve or double a heavy mass.", "Values are capped at 50 mₑ. A heavier mass is only rough, and the interpolation's noise can make it far too light.", "These masses can depend strongly on the U, and with the same U two codes differed by a quarter in one of our tests. Real carriers in such a crystal may hop as small polarons, which are left out.", "The remaining notes are on the crystal's structure and ground state.", "In our tests on five chlorides and bromides, the gap in r²SCAN with a U was up to 1.5 eV too narrow.", "r²SCAN+U+rVV10 can choose the wrong magnetic order, or give one to a crystal that really has none."], "caution": "Some of these results are doubtful; see the notes after them.", "values": {"electron_mass_mₑ": 47, "electron_masses_by_direction_mₑ": {"at 19° from [101]": 35, "at 17° from [10−1]": 47, "along b": "over 50"}, "electron_density_of_states_mass_mₑ": 19, "effective_density_of_conduction_states_at_300_K_per_cm3": 2.1e+21, "distance_to_the_next_conduction_band_of_its_spin_eV": 0.0, "hole_mass_mₑ": 5.7, "hole_masses_by_direction_mₑ": {"at 3° from [101]": 3.3, "along b": 6.5, "along [10−1]": 14}, "hole_density_of_states_mass_mₑ": 5.3, "effective_density_of_valence_states_at_300_K_per_cm3": 3e+20, "distance_to_the_next_valence_band_of_its_spin_eV": 0.0}, "structure": {"cell": {"a": 9.877, "b": 7.161, "c": 10.2, "beta": 89.22}, "sites": [["K", "2a", 0, 0, 0], ["Tl", "2c", 0, 0, 0.5], ["Fe", "4i", 0.4337, 0, 0.7516], ["Cl", "4i", 0.3186, 0, 0.9383], ["Cl", "4i", 0.3228, 0, 0.5654], ["Cl", "8j", 0.0651, 0.2492, 0.752]], "relaxed_in": "r²SCAN+U+rVV10 (U = 2.5 eV on Fe)", "starting_structure": "a calculated one from the Alexandria database"}, "ground_state": {"method": "r²SCAN+U+rVV10", "program": "dft", "energy_above_hull_meV_per_atom": 30, "magnetic_order": "antiferromagnetic"}, "notes_on_the_results": {"notes": ["Electrons: 35.2 mₑ at 19° from [101], 47.3 at 17° from [10−1] and 67 along b, with a harmonic mean of 46.6. Their density-of-states mass, with all bands and valleys, is 19.0 mₑ. At the edge's own wavevector, the next band of its spin lies 0.04 eV higher. Among the states within 0.1 eV of the edge, that vertical distance falls to zero.", "The magnetic cell is twice as large as the crystal's primitive cell. That folds the bands, so the next band can be the same one, brought from another wavevector.", "The remaining notes are on the crystal's structure and ground state.", "The crystal's relaxation moved far from the starting structure."], "on_the_method": {"known_error": "We have no test on magnets or on bands as narrow as its electrons' and holes', whose masses depend strongly on the functional and the U, and whose real carriers often hop as small polarons."}}, "run_times": {"this_property": ["r²SCAN+U+rVV10 single point with band energies, 5 runs (24 atoms, 64 k-points, spin-polarised): from 69 s (bands at 38 k-points) to 4.2 min (bands at 320 k-points) on 16 vCPUs (Intel Xeon), summing to 15 min.", "BoltzTraP2, band interpolation and Boltzmann transport (24 atoms, 32 bands, 538 irreducible k-points): 7 s on 4 vCPUs (Intel Xeon).", "Together these used 4.1 vCPU-hours."]}}